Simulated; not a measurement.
{"formula": "C4H10Hg2O6P2", "space_group": "P2_1/c", "property": "infrared spectrum", "method": {"name": "r²SCAN+rVV10, from the harmonic vibrations at Γ and the Born charges, with the response to a field in r²SCAN", "program": "dft", "known_error": "In our tests of r²SCAN on 200 measured infrared and Raman lines of 41 crystals, half of the frequencies were within 1.6% and nine in ten within 7%, soft ones worst, but no intensity was compared with a measurement."}, "notes": ["By symmetry, the optical modes are 36Ag + 36Bg, seen in Raman spectra alone; and 35Au + 34Bu, seen in infrared spectra alone.", "Only a few kinds of bond are examined in naming a mode's motion, so it may also stretch others.", "The lines are at their harmonic, transverse frequencies. Stability away from Γ wasn't calculated. Intensities are areas, averaged over directions and for a mole of the formula as it's written. A relative one has the largest as 100, and is null where symmetry forbids the line. Brackets give the direction of the field that is absorbed. Only the main shares of the kinetic energy are given.", "The values leave out spin–orbit coupling.", "The remaining notes are on the crystal's structure and ground state.", "The gap in r²SCAN+rVV10 is typically 20 to 30% too narrow, by our tests."], "caution": "Some of these results are doubtful; see the notes after them.", "values": {"infrared_active_lines": 69, "strongest_line_cm-1": 2835, "its_intensity_km_per_mol": 4320, "total_intensity_km_per_mol": 15572, "highest_polar_longitudinal_frequency_cm-1": 3072, "lines": [{"frequency_cm-1": 39, "symmetry": "Au (∥ b)", "relative_intensity": 0, "raman_active": false, "kinetic_energy": "Hg 70%"}, {"frequency_cm-1": 45, "symmetry": "Ag", "relative_intensity": null, "raman_active": true, "kinetic_energy": "Hg 87%"}, {"frequency_cm-1": 46, "symmetry": "Au (∥ b)", "relative_intensity": 0, "raman_active": false, "kinetic_energy": "Hg 78%"}, {"frequency_cm-1": 47, "symmetry": "Bu (⊥ b)", "relative_intensity": 0, "raman_active": false, "kinetic_energy": "Hg 85%"}, {"frequency_cm-1": 50, "symmetry": "Ag", "relative_intensity": null, "raman_active": true, "kinetic_energy": "Hg 83%"}, {"frequency_cm-1": 53, "symmetry": "Bg", "relative_intensity": null, "raman_active": true, "kinetic_energy": "Hg 72%, O 24%"}, {"frequency_cm-1": 58, "symmetry": "Bg", "relative_intensity": null, "raman_active": true, "kinetic_energy": "Hg 92%"}, {"frequency_cm-1": 64, "symmetry": "Au (∥ b)", "relative_intensity": 0, "raman_active": false, "kinetic_energy": "O 40%, C 26%, Hg 22%", "motion": "bends C₄H₁₀P₂O₆ groups"}, {"frequency_cm-1": 67, "symmetry": "Bu (⊥ b)", "relative_intensity": 0, "raman_active": false, "kinetic_energy": "Hg 33%, C 26%, O 21%", "motion": "shifts C₄H₁₀P₂O₆ groups"}, {"frequency_cm-1": 77, "symmetry": "Au (∥ b)", "relative_intensity": 0, "raman_active": false, "kinetic_energy": "O 28%, Hg 26%, C 25%", "motion": "shifts C₄H₁₀P₂O₆ groups"}, {"frequency_cm-1": 84, "symmetry": "Bg", "relative_intensity": null, "raman_active": true, "kinetic_energy": "O 52%, Hg 34%"}, {"frequency_cm-1": 87, "symmetry": "Ag", "relative_intensity": null, "raman_active": true, "kinetic_energy": "O 41%, Hg 24%, C 18%", "motion": "turns C₄H₁₀P₂O₆ groups"}, {"frequency_cm-1": 89, "symmetry": "Bu (⊥ b)", "relative_intensity": 0, "raman_active": false, "kinetic_energy": "O 43%, C 42%", "motion": "bends C₄H₁₀P₂O₆ groups"}, {"frequency_cm-1": 93, "symmetry": "Au (∥ b)", "relative_intensity": 0, "raman_active": false, "kinetic_energy": "O 46%, C 35%", "motion": "bends C₄H₁₀P₂O₆ groups"}, {"frequency_cm-1": 99, "symmetry": "Bu (⊥ b)", "relative_intensity": 1, "raman_active": false, "kinetic_energy": "O 55%, Hg 23%"}, {"frequency_cm-1": 103, "symmetry": "Ag", "relative_intensity": null, "raman_active": true, "kinetic_energy": "O 63%, P 27%", "motion": "turns C₄H₁₀P₂O₆ groups"}, {"frequency_cm-1": 107, "symmetry": "Bu (⊥ b)", "relative_intensity": 0, "raman_active": false, "kinetic_energy": "O 50%, C 28%", "motion": "bends C₄H₁₀P₂O₆ groups"}, {"frequency_cm-1": 109, "symmetry": "Au (∥ b)", "relative_intensity": 0, "raman_active": false, "kinetic_energy": "O 35%, C 25%, Hg 21%", "motion": "shifts C₄H₁₀P₂O₆ groups"}, {"frequency_cm-1": 112, "symmetry": "Bg", "relative_intensity": null, "raman_active": true, "kinetic_energy": "O 55%, P 30%", "motion": "turns C₄H₁₀P₂O₆ groups"}, {"frequency_cm-1": 129, "symmetry": "Ag", "relative_intensity": null, "raman_active": true, "kinetic_energy": "O 67%, P 18%", "motion": "bends C₄H₁₀P₂O₆ groups"}, {"frequency_cm-1": 129, "symmetry": "Bg", "relative_intensity": null, "raman_active": true, "kinetic_energy": "O 42%, C 33%"}, {"frequency_cm-1": 139, "symmetry": "Au (∥ b)", "relative_intensity": 0, "raman_active": false, "kinetic_energy": "O 64%, C 17%", "motion": "bends C₄H₁₀P₂O₆ groups"}, {"frequency_cm-1": 149, "symmetry": "Bu (⊥ b)", "relative_intensity": 0, "raman_active": false, "kinetic_energy": "O 41%, C 34%, H 17%", "motion": "bends C₄H₁₀P₂O₆ groups"}, {"frequency_cm-1": 155, "symmetry": "Ag", "relative_intensity": null, "raman_active": true, "kinetic_energy": "H 42%, C 32%, O 18%", "motion": "bends C₄H₁₀P₂O₆ groups"}, {"frequency_cm-1": 160, "symmetry": "Bg", "relative_intensity": null, "raman_active": true, "kinetic_energy": "O 44%, H 27%, C 24%", "motion": "bends C₄H₁₀P₂O₆ groups"}, {"frequency_cm-1": 162, "symmetry": "Ag", "relative_intensity": null, "raman_active": true, "kinetic_energy": "Hg 34%, O 32%, C 20%", "motion": "bends C₄H₁₀P₂O₆ groups"}, {"frequency_cm-1": 168, "symmetry": "Au (∥ b)", "relative_intensity": 0, "raman_active": false, "kinetic_energy": "C 36%, O 30%, H 26%", "motion": "bends C₄H₁₀P₂O₆ groups"}, {"frequency_cm-1": 177, "symmetry": "Bg", "relative_intensity": null, "raman_active": true, "kinetic_energy": "O 45%, Hg 42%"}, {"frequency_cm-1": 185, "symmetry": "Ag", "relative_intensity": null, "raman_active": true, "kinetic_energy": "O 61%, Hg 20%", "motion": "bends C₄H₁₀P₂O₆ groups"}, {"frequency_cm-1": 187, "symmetry": "Bg", "relative_intensity": null, "raman_active": true, "kinetic_energy": "O 39%, H 27%, C 19%", "motion": "bends C₄H₁₀P₂O₆ groups"}, {"frequency_cm-1": 190, "symmetry": "Bu (⊥ b)", "relative_intensity": 3, "raman_active": false, "kinetic_energy": "O 58%, C 25%", "motion": "bends C₄H₁₀P₂O₆ groups"}, {"frequency_cm-1": 217, "symmetry": "Au (∥ b)", "relative_intensity": 5, "raman_active": false, "kinetic_energy": "O 48%, C 27%", "motion": "bends C₄H₁₀P₂O₆ groups"}, {"frequency_cm-1": 219, "symmetry": "Bu (⊥ b)", "relative_intensity": 0, "raman_active": false, "kinetic_energy": "C 34%, O 31%, H 23%", "motion": "bends C₄H₁₀P₂O₆ groups"}, {"frequency_cm-1": 220, "symmetry": "Bg", "relative_intensity": null, "raman_active": true, "kinetic_energy": "O 56%, Hg 16%", "motion": "bends C₄H₁₀P₂O₆ groups"}, {"frequency_cm-1": 228, "symmetry": "Ag", "relative_intensity": null, "raman_active": true, "kinetic_energy": "O 67%, P 16%", "motion": "bends C₄H₁₀P₂O₆ groups"}, {"frequency_cm-1": 254, "symmetry": "Au (∥ b)", "relative_intensity": 0, "raman_active": false, "kinetic_energy": "O 64%, C 20%", "motion": "bends C₄H₁₀P₂O₆ groups"}, {"frequency_cm-1": 255, "symmetry": "Ag", "relative_intensity": null, "raman_active": true, "kinetic_energy": "O 35%, Hg 28%, C 19%"}, {"frequency_cm-1": 268, "symmetry": "Bg", "relative_intensity": null, "raman_active": true, "kinetic_energy": "O 43%, Hg 20%, P 18%", "motion": "bends C₄H₁₀P₂O₆ groups"}, {"frequency_cm-1": 276, "symmetry": "Bu (⊥ b)", "relative_intensity": 0, "raman_active": false, "kinetic_energy": "O 63%, C 16%", "motion": "bends C₄H₁₀P₂O₆ groups"}, {"frequency_cm-1": 328, "symmetry": "Au (∥ b)", "relative_intensity": 0, "raman_active": false, "kinetic_energy": "O 60%, H 20%", "motion": "bends C₄H₁₀P₂O₆ groups"}, {"frequency_cm-1": 334, "symmetry": "Bu (⊥ b)", "relative_intensity": 0, "raman_active": false, "kinetic_energy": "O 57%, H 21%", "motion": "bends C₄H₁₀P₂O₆ groups"}, {"frequency_cm-1": 338, "symmetry": "Bg", "relative_intensity": null, "raman_active": true, "kinetic_energy": "O 58%, H 19%", "motion": "bends C₄H₁₀P₂O₆ groups"}, {"frequency_cm-1": 339, "symmetry": "Ag", "relative_intensity": null, "raman_active": true, "kinetic_energy": "O 59%, H 15%", "motion": "bends C₄H₁₀P₂O₆ groups"}, {"frequency_cm-1": 370, "symmetry": "Bu (⊥ b)", "relative_intensity": 3, "raman_active": false, "kinetic_energy": "C 45%, O 42%", "motion": "bends C₄H₁₀P₂O₆ groups"}, {"frequency_cm-1": 372, "symmetry": "Au (∥ b)", "relative_intensity": 0, "raman_active": false, "kinetic_energy": "O 47%, C 42%", "motion": "bends C₄H₁₀P₂O₆ groups"}, {"frequency_cm-1": 379, "symmetry": "Ag", "relative_intensity": null, "raman_active": true, "kinetic_energy": "C 45%, O 42%", "motion": "bends C₄H₁₀P₂O₆ groups"}, {"frequency_cm-1": 386, "symmetry": "Bg", "relative_intensity": null, "raman_active": true, "kinetic_energy": "C 49%, O 33%, H 15%", "motion": "bends C₄H₁₀P₂O₆ groups"}, {"frequency_cm-1": 429, "symmetry": "Bu (⊥ b)", "relative_intensity": 1, "raman_active": false, "kinetic_energy": "O 73%, P 18%", "motion": "bends C₄H₁₀P₂O₆ groups"}, {"frequency_cm-1": 430, "symmetry": "Ag", "relative_intensity": null, "raman_active": true, "kinetic_energy": "O 67%, P 19%", "motion": "bends C₄H₁₀P₂O₆ groups"}, {"frequency_cm-1": 451, "symmetry": "Au (∥ b)", "relative_intensity": 0, "raman_active": false, "kinetic_energy": "O 57%, P 26%", "motion": "bends C₄H₁₀P₂O₆ groups"}, {"frequency_cm-1": 454, "symmetry": "Bg", "relative_intensity": null, "raman_active": true, "kinetic_energy": "O 65%, P 22%", "motion": "bends C₄H₁₀P₂O₆ groups"}, {"frequency_cm-1": 464, "symmetry": "Bu (⊥ b)", "relative_intensity": 3, "raman_active": false, "kinetic_energy": "O 62%, P 21%", "motion": "bends C₄H₁₀P₂O₆ groups"}, {"frequency_cm-1": 478, "symmetry": "Au (∥ b)", "relative_intensity": 0, "raman_active": false, "kinetic_energy": "O 68%, P 19%", "motion": "bends C₄H₁₀P₂O₆ groups"}, {"frequency_cm-1": 494, "symmetry": "Ag", "relative_intensity": null, "raman_active": true, "kinetic_energy": "O 55%, P 21%, C 15%", "motion": "bends C₄H₁₀P₂O₆ groups"}, {"frequency_cm-1": 505, "symmetry": "Bg", "relative_intensity": null, "raman_active": true, "kinetic_energy": "O 58%, P 22%", "motion": "bends C₄H₁₀P₂O₆ groups"}, {"frequency_cm-1": 526, "symmetry": "Bg", "relative_intensity": null, "raman_active": true, "kinetic_energy": "O 54%, P 25%", "motion": "bends C₄H₁₀P₂O₆ groups"}, {"frequency_cm-1": 527, "symmetry": "Ag", "relative_intensity": null, "raman_active": true, "kinetic_energy": "O 48%, P 29%, C 17%", "motion": "bends C₄H₁₀P₂O₆ groups"}, {"frequency_cm-1": 535, "symmetry": "Bu (⊥ b)", "relative_intensity": 9, "raman_active": false, "kinetic_energy": "O 42%, P 32%, C 18%", "motion": "bends C₄H₁₀P₂O₆ groups"}, {"frequency_cm-1": 538, "symmetry": "Au (∥ b)", "relative_intensity": 0, "raman_active": false, "kinetic_energy": "O 49%, P 27%, C 17%", "motion": "bends C₄H₁₀P₂O₆ groups"}, {"frequency_cm-1": 724, "symmetry": "Bu (⊥ b)", "relative_intensity": 0, "raman_active": false, "kinetic_energy": "H 88%", "motion": "bends C₄H₁₀P₂O₆ groups"}, {"frequency_cm-1": 728, "symmetry": "Au (∥ b)", "relative_intensity": 0, "raman_active": false, "kinetic_energy": "H 89%", "motion": "bends C₄H₁₀P₂O₆ groups"}, {"frequency_cm-1": 743, "symmetry": "Bg", "relative_intensity": null, "raman_active": true, "kinetic_energy": "H 74%, C 21%", "motion": "bends C₄H₁₀P₂O₆ groups"}, {"frequency_cm-1": 743, "symmetry": "Ag", "relative_intensity": null, "raman_active": true, "kinetic_energy": "H 75%, C 20%", "motion": "bends C₄H₁₀P₂O₆ groups"}, {"frequency_cm-1": 773, "symmetry": "Au (∥ b)", "relative_intensity": 0, "raman_active": false, "kinetic_energy": "C 49%, P 21%, H 18%", "motion": "stretches C–P"}, {"frequency_cm-1": 777, "symmetry": "Bu (⊥ b)", "relative_intensity": 3, "raman_active": false, "kinetic_energy": "C 49%, P 22%, H 18%", "motion": "stretches C–P"}, {"frequency_cm-1": 799, "symmetry": "Bg", "relative_intensity": null, "raman_active": true, "kinetic_energy": "C 46%, H 21%, P 17%", "motion": "stretches C–P"}, {"frequency_cm-1": 806, "symmetry": "Ag", "relative_intensity": null, "raman_active": true, "kinetic_energy": "C 45%, H 21%, P 18%", "motion": "stretches C–P"}, {"frequency_cm-1": 843, "symmetry": "Bu (⊥ b)", "relative_intensity": 0, "raman_active": false, "kinetic_energy": "H 66%, C 29%", "motion": "bends C₄H₁₀P₂O₆ groups"}, {"frequency_cm-1": 844, "symmetry": "Au (∥ b)", "relative_intensity": 0, "raman_active": false, "kinetic_energy": "H 67%, C 29%", "motion": "bends C₄H₁₀P₂O₆ groups"}, {"frequency_cm-1": 904, "symmetry": "Bg", "relative_intensity": null, "raman_active": true, "kinetic_energy": "H 78%, O 17%", "motion": "bends C₄H₁₀P₂O₆ groups"}, {"frequency_cm-1": 905, "symmetry": "Au (∥ b)", "relative_intensity": 0, "raman_active": false, "kinetic_energy": "H 74%, O 19%", "motion": "bends C₄H₁₀P₂O₆ groups"}, {"frequency_cm-1": 906, "symmetry": "Ag", "relative_intensity": null, "raman_active": true, "kinetic_energy": "H 91%", "motion": "bends C₄H₁₀P₂O₆ groups"}, {"frequency_cm-1": 908, "symmetry": "Bu (⊥ b)", "relative_intensity": 4, "raman_active": false, "kinetic_energy": "H 96%", "motion": "bends C₄H₁₀P₂O₆ groups"}, {"frequency_cm-1": 921, "symmetry": "Bg", "relative_intensity": null, "raman_active": true, "kinetic_energy": "O 50%, P 25%, H 23%", "motion": "stretches P–O"}, {"frequency_cm-1": 924, "symmetry": "Au (∥ b)", "relative_intensity": 0, "raman_active": false, "kinetic_energy": "O 50%, H 26%, P 23%", "motion": "stretches P–O"}, {"frequency_cm-1": 930, "symmetry": "Bu (⊥ b)", "relative_intensity": 22, "raman_active": false, "kinetic_energy": "O 66%, P 29%", "motion": "stretches P–O"}, {"frequency_cm-1": 931, "symmetry": "Ag", "relative_intensity": null, "raman_active": true, "kinetic_energy": "O 62%, P 32%", "motion": "stretches P–O"}, {"frequency_cm-1": 992, "symmetry": "Bg", "relative_intensity": null, "raman_active": true, "kinetic_energy": "H 71%, C 25%", "motion": "bends C₄H₁₀P₂O₆ groups"}, {"frequency_cm-1": 993, "symmetry": "Ag", "relative_intensity": null, "raman_active": true, "kinetic_energy": "H 69%, C 24%", "motion": "bends C₄H₁₀P₂O₆ groups"}, {"frequency_cm-1": 1017, "symmetry": "Bu (⊥ b)", "relative_intensity": 6, "raman_active": false, "kinetic_energy": "C 62%, H 17%, O 16%", "motion": "stretches C–C"}, {"frequency_cm-1": 1018, "symmetry": "Au (∥ b)", "relative_intensity": 0, "raman_active": false, "kinetic_energy": "C 76%, H 22%", "motion": "stretches C–C"}, {"frequency_cm-1": 1024, "symmetry": "Bu (⊥ b)", "relative_intensity": 27, "raman_active": false, "kinetic_energy": "O 54%, P 22%", "motion": "stretches P–O symmetrically"}, {"frequency_cm-1": 1035, "symmetry": "Bg", "relative_intensity": null, "raman_active": true, "kinetic_energy": "C 85%", "motion": "stretches C–C symmetrically"}, {"frequency_cm-1": 1035, "symmetry": "Ag", "relative_intensity": null, "raman_active": true, "kinetic_energy": "C 87%", "motion": "stretches C–C symmetrically"}, {"frequency_cm-1": 1047, "symmetry": "Au (∥ b)", "relative_intensity": 31, "raman_active": false, "kinetic_energy": "O 66%, P 29%", "motion": "stretches P–O"}, {"frequency_cm-1": 1052, "symmetry": "Ag", "relative_intensity": null, "raman_active": true, "kinetic_energy": "O 53%, P 23%", "motion": "stretches P–O symmetrically"}, {"frequency_cm-1": 1061, "symmetry": "Bg", "relative_intensity": null, "raman_active": true, "kinetic_energy": "C 54%, H 27%"}, {"frequency_cm-1": 1068, "symmetry": "Ag", "relative_intensity": null, "raman_active": true, "kinetic_energy": "C 53%, H 30%"}, {"frequency_cm-1": 1070, "symmetry": "Au (∥ b)", "relative_intensity": 4, "raman_active": false, "kinetic_energy": "H 84%", "motion": "bends C₄H₁₀P₂O₆ groups"}, {"frequency_cm-1": 1070, "symmetry": "Bg", "relative_intensity": null, "raman_active": true, "kinetic_energy": "O 51%, P 25%", "motion": "stretches P–O"}, {"frequency_cm-1": 1079, "symmetry": "Bu (⊥ b)", "relative_intensity": 0, "raman_active": false, "kinetic_energy": "H 79%, O 16%", "motion": "bends C₄H₁₀P₂O₆ groups"}, {"frequency_cm-1": 1107, "symmetry": "Ag", "relative_intensity": null, "raman_active": true, "kinetic_energy": "O 53%, P 40%", "motion": "stretches P–O antisymmetrically"}, {"frequency_cm-1": 1108, "symmetry": "Au (∥ b)", "relative_intensity": 33, "raman_active": false, "kinetic_energy": "O 44%, P 35%, H 20%", "motion": "stretches P–O"}, {"frequency_cm-1": 1109, "symmetry": "Bg", "relative_intensity": null, "raman_active": true, "kinetic_energy": "O 54%, P 38%", "motion": "stretches P–O"}, {"frequency_cm-1": 1110, "symmetry": "Bu (⊥ b)", "relative_intensity": 3, "raman_active": false, "kinetic_energy": "O 41%, P 38%, H 20%", "motion": "stretches P–O antisymmetrically"}, {"frequency_cm-1": 1184, "symmetry": "Bu (⊥ b)", "relative_intensity": 7, "raman_active": false, "kinetic_energy": "H 83%", "motion": "bends C₄H₁₀P₂O₆ groups"}, {"frequency_cm-1": 1190, "symmetry": "Ag", "relative_intensity": null, "raman_active": true, "kinetic_energy": "H 91%", "motion": "bends C₄H₁₀P₂O₆ groups"}, {"frequency_cm-1": 1194, "symmetry": "Au (∥ b)", "relative_intensity": 0, "raman_active": false, "kinetic_energy": "H 75%, C 23%", "motion": "bends C₄H₁₀P₂O₆ groups"}, {"frequency_cm-1": 1198, "symmetry": "Bu (⊥ b)", "relative_intensity": 1, "raman_active": false, "kinetic_energy": "H 82%", "motion": "bends C₄H₁₀P₂O₆ groups"}, {"frequency_cm-1": 1203, "symmetry": "Bg", "relative_intensity": null, "raman_active": true, "kinetic_energy": "H 86%", "motion": "bends C₄H₁₀P₂O₆ groups"}, {"frequency_cm-1": 1206, "symmetry": "Au (∥ b)", "relative_intensity": 10, "raman_active": false, "kinetic_energy": "H 85%", "motion": "bends C₄H₁₀P₂O₆ groups"}, {"frequency_cm-1": 1240, "symmetry": "Ag", "relative_intensity": null, "raman_active": true, "kinetic_energy": "H 71%, C 28%", "motion": "bends C₄H₁₀P₂O₆ groups"}, {"frequency_cm-1": 1248, "symmetry": "Bg", "relative_intensity": null, "raman_active": true, "kinetic_energy": "H 70%, C 26%", "motion": "bends C₄H₁₀P₂O₆ groups"}, {"frequency_cm-1": 1252, "symmetry": "Ag", "relative_intensity": null, "raman_active": true, "kinetic_energy": "H 63%, C 35%", "motion": "bends C₄H₁₀P₂O₆ groups"}, {"frequency_cm-1": 1254, "symmetry": "Bg", "relative_intensity": null, "raman_active": true, "kinetic_energy": "H 65%, C 33%", "motion": "bends C₄H₁₀P₂O₆ groups"}, {"frequency_cm-1": 1307, "symmetry": "Bu (⊥ b)", "relative_intensity": 0, "raman_active": false, "kinetic_energy": "H 85%", "motion": "bends C₄H₁₀P₂O₆ groups"}, {"frequency_cm-1": 1317, "symmetry": "Au (∥ b)", "relative_intensity": 1, "raman_active": false, "kinetic_energy": "H 85%", "motion": "bends C₄H₁₀P₂O₆ groups"}, {"frequency_cm-1": 1329, "symmetry": "Ag", "relative_intensity": null, "raman_active": true, "kinetic_energy": "H 94%", "motion": "bends C₄H₁₀P₂O₆ groups"}, {"frequency_cm-1": 1331, "symmetry": "Bg", "relative_intensity": null, "raman_active": true, "kinetic_energy": "H 94%", "motion": "bends C₄H₁₀P₂O₆ groups"}, {"frequency_cm-1": 1332, "symmetry": "Au (∥ b)", "relative_intensity": 0, "raman_active": false, "kinetic_energy": "H 68%, C 32%", "motion": "bends C₄H₁₀P₂O₆ groups"}, {"frequency_cm-1": 1339, "symmetry": "Bu (⊥ b)", "relative_intensity": 0, "raman_active": false, "kinetic_energy": "H 68%, C 32%", "motion": "bends C₄H₁₀P₂O₆ groups"}, {"frequency_cm-1": 1375, "symmetry": "Bg", "relative_intensity": null, "raman_active": true, "kinetic_energy": "H 66%, C 34%", "motion": "bends C₄H₁₀P₂O₆ groups"}, {"frequency_cm-1": 1379, "symmetry": "Ag", "relative_intensity": null, "raman_active": true, "kinetic_energy": "H 65%, C 35%", "motion": "bends C₄H₁₀P₂O₆ groups"}, {"frequency_cm-1": 1418, "symmetry": "Bu (⊥ b)", "relative_intensity": 0, "raman_active": false, "kinetic_energy": "H 92%", "motion": "bends C₄H₁₀P₂O₆ groups"}, {"frequency_cm-1": 1432, "symmetry": "Au (∥ b)", "relative_intensity": 0, "raman_active": false, "kinetic_energy": "H 93%", "motion": "bends C₄H₁₀P₂O₆ groups"}, {"frequency_cm-1": 1433, "symmetry": "Bg", "relative_intensity": null, "raman_active": true, "kinetic_energy": "H 91%", "motion": "bends C₄H₁₀P₂O₆ groups"}, {"frequency_cm-1": 1442, "symmetry": "Ag", "relative_intensity": null, "raman_active": true, "kinetic_energy": "H 92%", "motion": "bends C₄H₁₀P₂O₆ groups"}, {"frequency_cm-1": 1474, "symmetry": "Ag", "relative_intensity": null, "raman_active": true, "kinetic_energy": "H 93%", "motion": "bends C₄H₁₀P₂O₆ groups"}, {"frequency_cm-1": 1476, "symmetry": "Bg", "relative_intensity": null, "raman_active": true, "kinetic_energy": "H 94%", "motion": "bends C₄H₁₀P₂O₆ groups"}, {"frequency_cm-1": 1491, "symmetry": "Bu (⊥ b)", "relative_intensity": 0, "raman_active": false, "kinetic_energy": "H 91%", "motion": "bends C₄H₁₀P₂O₆ groups"}, {"frequency_cm-1": 1497, "symmetry": "Au (∥ b)", "relative_intensity": 0, "raman_active": false, "kinetic_energy": "H 91%", "motion": "bends C₄H₁₀P₂O₆ groups"}, {"frequency_cm-1": 2778, "symmetry": "Ag", "relative_intensity": null, "raman_active": true, "kinetic_energy": "H 92%", "motion": "stretches O–H"}, {"frequency_cm-1": 2778, "symmetry": "Bu (⊥ b)", "relative_intensity": 66, "raman_active": false, "kinetic_energy": "H 92%", "motion": "stretches O–H"}, {"frequency_cm-1": 2835, "symmetry": "Au (∥ b)", "relative_intensity": 100, "raman_active": false, "kinetic_energy": "H 93%", "motion": "stretches O–H"}, {"frequency_cm-1": 2852, "symmetry": "Bg", "relative_intensity": null, "raman_active": true, "kinetic_energy": "H 93%", "motion": "stretches O–H"}, {"frequency_cm-1": 2988, "symmetry": "Ag", "relative_intensity": null, "raman_active": true, "kinetic_energy": "H 95%", "motion": "stretches C–H symmetrically"}, {"frequency_cm-1": 2989, "symmetry": "Bg", "relative_intensity": null, "raman_active": true, "kinetic_energy": "H 95%", "motion": "stretches C–H symmetrically"}, {"frequency_cm-1": 2999, "symmetry": "Au (∥ b)", "relative_intensity": 0, "raman_active": false, "kinetic_energy": "H 95%", "motion": "stretches C–H symmetrically"}, {"frequency_cm-1": 3000, "symmetry": "Bu (⊥ b)", "relative_intensity": 0, "raman_active": false, "kinetic_energy": "H 95%", "motion": "stretches C–H symmetrically"}, {"frequency_cm-1": 3015, "symmetry": "Ag", "relative_intensity": null, "raman_active": true, "kinetic_energy": "H 94%", "motion": "stretches C–H"}, {"frequency_cm-1": 3016, "symmetry": "Bg", "relative_intensity": null, "raman_active": true, "kinetic_energy": "H 94%", "motion": "stretches C–H symmetrically"}, {"frequency_cm-1": 3017, "symmetry": "Bu (⊥ b)", "relative_intensity": 2, "raman_active": false, "kinetic_energy": "H 95%", "motion": "stretches C–H symmetrically"}, {"frequency_cm-1": 3018, "symmetry": "Au (∥ b)", "relative_intensity": 0, "raman_active": false, "kinetic_energy": "H 95%", "motion": "stretches C–H symmetrically"}, {"frequency_cm-1": 3020, "symmetry": "Bg", "relative_intensity": null, "raman_active": true, "kinetic_energy": "H 91%", "motion": "stretches C–H antisymmetrically"}, {"frequency_cm-1": 3020, "symmetry": "Ag", "relative_intensity": null, "raman_active": true, "kinetic_energy": "H 92%", "motion": "stretches C–H"}, {"frequency_cm-1": 3041, "symmetry": "Au (∥ b)", "relative_intensity": 0, "raman_active": false, "kinetic_energy": "H 91%", "motion": "stretches C–H antisymmetrically"}, {"frequency_cm-1": 3042, "symmetry": "Bu (⊥ b)", "relative_intensity": 0, "raman_active": false, "kinetic_energy": "H 91%", "motion": "stretches C–H antisymmetrically"}, {"frequency_cm-1": 3069, "symmetry": "Bg", "relative_intensity": null, "raman_active": true, "kinetic_energy": "H 91%", "motion": "stretches C–H antisymmetrically"}, {"frequency_cm-1": 3070, "symmetry": "Ag", "relative_intensity": null, "raman_active": true, "kinetic_energy": "H 91%", "motion": "stretches C–H antisymmetrically"}, {"frequency_cm-1": 3071, "symmetry": "Bu (⊥ b)", "relative_intensity": 0, "raman_active": false, "kinetic_energy": "H 91%", "motion": "stretches C–H antisymmetrically"}, {"frequency_cm-1": 3071, "symmetry": "Au (∥ b)", "relative_intensity": 2, "raman_active": false, "kinetic_energy": "H 91%", "motion": "stretches C–H antisymmetrically"}]}, "structure": {"cell": {"a": 9.354, "b": 7.751, "c": 6.833, "beta": 96.17}, "sites": [["Hg", "4e", 0.0552, 0.1429, 0.0522], ["H", "4e", 0.2108, 0.6501, 0.8139], ["H", "4e", 0.3566, 0.5902, 0.5199], ["H", "4e", 0.3764, 0.1304, 0.9755], ["H", "4e", 0.4664, 0.6532, 0.1996], ["H", "4e", 0.473, 0.0695, 0.6568], ["C", "4e", 0.4148, 0.5304, 0.2292], ["C", "4e", 0.4231, 0.0036, 0.9504], ["P", "4e", 0.2324, 0.5352, 0.115], ["O", "4e", 0.1565, 0.6936, 0.1822], ["O", "4e", 0.1653, 0.1349, 0.6691], ["O", "4e", 0.2404, 0.5394, 0.8857]], "relaxed_in": "r²SCAN+rVV10", "starting_structure": "a measured one from the Crystallography Open Database"}, "ground_state": {"method": "r²SCAN+rVV10", "program": "dft", "energy_above_hull_meV_per_atom": 65, "magnetic_order": "none"}, "notes_on_the_results": {"notes": ["The Born charges, as means over directions and each element's atoms, are 1.65 for Hg, 0.16 for H, −0.13 for C, 3.40 for P and −1.87 for O. A line's dipole needn't follow from the mean Born charges, since their principal values run from 1.16 to 2.37 for Hg, from −0.19 to 1.93 for H, from −0.66 to 0.19 for C, from 2.88 to 4.15 for P and from −3.93 to −0.88 for O.", "A proton lies in a short hydrogen bond, which harmonic vibrations describe poorly."]}, "run_times": {"this_property": ["r²SCAN+rVV10 finite-difference Γ-point phonons with their ground state (48 atoms, 24 k-points): 10 min on 16 vCPUs (Intel Xeon).", "r²SCAN DFPT permittivity and Born charges with their ground state (48 atoms, 24 k-points, further k-points of its own for the field's response): 34 s on 16 vCPUs (Intel Xeon).", "Together these used 2.8 vCPU-hours."]}}